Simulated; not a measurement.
{"formula": "Ag3SF", "space_group": "R3", "property": "Seebeck coefficient against doping and temperature", "of": {"carriers": "holes"}, "method": {"name": "Boltzmann equation at a constant relaxation time, on HSE06's bands with spin–orbit coupling, as our own script fitted them to its levels and r²SCAN's", "program": "The DFT code and BoltzTraP2 26.3.1", "known_error": "In our tests on 16 doped crystals with gaps under 1 eV in r²SCAN, it missed 66 measured coefficients by 20 μV/K in the median, and nine in ten by under 70."}, "notes": ["BoltzTraP2 interpolated the bands from 340 k-points that symmetry leaves distinct, and misses further points near the edges by about 1 meV.", "Each mass is that of one parabolic band with as many holes and the same conductivity or Seebeck coefficient.", "The values without an axis are for grains of all orientations side by side.", "While one sign of carrier conducts, the coefficient depends on how the relaxation time changes with energy, and not on its length. The second set of values has scattering in proportion to the density of states, which in doped crystals missed measurements by more, nearly always falling short, and sometimes had the wrong sign.", "Doping only moves the Fermi level in the static crystal's bands, which is crude at 10²¹ per cm³. Phonon drag and polarons are left out, and whether the crystal can be so doped or so heated isn't calculated.", "The remaining notes are on the crystal's structure and ground state.", "r²SCAN puts Cu's and Ag's filled d levels too high, so such a compound's gap is typically 0.6 to 1.1 eV too narrow, and can close."], "caution": "Some of these results are doubtful; see the notes after them.", "structure": {"cell": {"a": 6.124, "c": 8.911}, "sites": [["Ag", "9b", 0.0073, 0.2827, 0], ["S", "3a", 0, 0, 0.2002], ["F", "3a", 0, 0, 0.6123]], "relaxed_in": "r²SCAN", "starting_structure": "a calculated one, made by putting other elements into a structure from the Materials Project or the Crystallography Open Database and relaxing it with the learned potential PET-OMat"}, "values": {"net_doping_per_cm3": [1e+18, 1e+19, 1e+20, 1e+21], "seebeck_coefficient_microvolt_per_K": {"300 K": [637, 439, 245, 95], "600 K": [732, 533, 337, 156], "900 K": [778, 582, 384, 193]}, "seebeck_coefficient_with_scattering_by_density_of_states_microvolt_per_K": {"300 K": [592, 395, 205, 45], "600 K": [675, 477, 280, 104], "900 K": [680, 526, 330, 144]}, "seebeck_coefficient_by_axis_microvolt_per_K": {"a": {"300 K": [634, 436, 243, 94], "600 K": [729, 531, 335, 154], "900 K": [774, 578, 380, 189]}, "c": {"300 K": [640, 442, 248, 96], "600 K": [734, 536, 340, 160], "900 K": [783, 586, 388, 197]}}, "conductivity_over_relaxation_time_1e18_per_ohm_m_s": {"300 K": [0.022, 0.22, 2.1, 20], "600 K": [0.02, 0.2, 2.0, 19], "900 K": [0.018, 0.18, 1.8, 17]}, "conductivity_over_relaxation_time_by_axis_1e18_per_ohm_m_s": {"a": {"300 K": [0.019, 0.18, 1.8, 17], "600 K": [0.017, 0.17, 1.7, 16], "900 K": [0.015, 0.15, 1.5, 14]}, "c": {"300 K": [0.028, 0.28, 2.8, 27], "600 K": [0.027, 0.27, 2.7, 26], "900 K": [0.025, 0.25, 2.5, 24]}}, "undoped_seebeck_coefficient_microvolt_per_K": {"900 K": -469}, "undoped_seebeck_coefficient_with_scattering_by_density_of_states_microvolt_per_K": {"900 K": -790}, "undoped_seebeck_coefficient_by_axis_microvolt_per_K": {"a": {"900 K": -530}, "c": {"900 K": -357}}, "undoped_conductivity_over_relaxation_time_1e18_per_ohm_m_s": {"900 K": 0.0013}, "undoped_conductivity_over_relaxation_time_by_axis_1e18_per_ohm_m_s": {"a": {"900 K": 0.0013}, "c": {"900 K": 0.0014}}, "undoped_carriers_of_each_sign_per_cm3": {"900 K": 1.4e+16}, "fermi_level_below_the_valence_band_top_eV": {"300 K": [-0.13, -0.07, 0.0, 0.11], "600 K": [-0.31, -0.19, -0.07, 0.08], "900 K": [-0.52, -0.34, -0.16, 0.04]}, "conductivity_mass_in_electron_masses": {"300 K": [1.3, 1.3, 1.3, 1.4], "600 K": [1.4, 1.4, 1.4, 1.5], "900 K": [1.5, 1.5, 1.5, 1.6]}, "seebeck_mass_in_electron_masses": {"300 K": [3.0, 3.0, 3.0, 3.4], "600 K": [3.2, 3.2, 3.2, 3.2], "900 K": [3.1, 3.1, 3.1, 3.0]}, "highest_power_factor_over_relaxation_time_1e10_W_per_m_K2_s": {"300 K": 18, "600 K": 47, "900 K": 65}, "doping_at_that_power_factor_per_cm3": {"300 K": 1e+21, "600 K": 1e+21, "900 K": 1e+21}, "seebeck_coefficient_at_that_power_factor_microvolt_per_K": {"300 K": 95, "600 K": 156, "900 K": 193}, "with_a_coefficient_of_at_least_100_microvolt_per_K": {"highest_power_factor_over_relaxation_time_1e10_W_per_m_K2_s": {"300 K": 18}, "doping_at_that_power_factor_per_cm3": {"300 K": 9e+20}, "seebeck_coefficient_at_that_power_factor_microvolt_per_K": {"300 K": 101}}, "gap_of_these_bands_eV": 1.43}, "ground_state": {"method": "r²SCAN", "program": "dft", "energy_above_hull_meV_per_atom": 27, "magnetic_order": "none"}, "notes_on_the_results": {"notes": ["The bands are r²SCAN's, corrected by a fit to HSE06's own levels at 59 k-points. Near the edges the fit misses a point that is left out of it by about 4 meV, on average.", "The bands have a gap of 1.43 eV, against a gap of 0.67 eV in r²SCAN with spin–orbit coupling.", "Within 0.3 eV of their top, the valence bands have maxima at a point near k = (0.21, 0.01, 0.49) (6 valleys, in one spin–orbit branch), at a point near k = (0.23, 0.01, 0.5) (6 valleys, in one spin–orbit branch, 0.10 eV lower) and at a point near k = (0.01, 0, 0.05) (2 valleys, in one spin–orbit branch, 0.30 eV lower). Here k is in the reciprocal axes of the conventional cell. Valleys with a barrier of under 15 meV between them count as one. Where the coupling parts the spins, a valley that is named for a point may lie beside it.", "At 900 K and light doping, the undoped crystal's own electrons and holes shrink the second set's values, which then hang on the gap.", "The undoped values hang on the gap, and the coefficient above all on the assumption that electrons and holes have the same relaxation time. At 900 K they hold only for a perfect crystal, since a real one's defects can outnumber so few carriers. At 900 K the coefficient can be tens of μV/K off, since the sums count no state over 18 kT from the Fermi level. At 300 and 600 K the gap is too wide for the sums to give them.", "The highest power factor is sought among the dopings of 10¹⁷ to 10²¹ per cm³ that give the coefficient the carriers' own sign, and leave the Fermi level within 0.5 eV of the gap. At 300, 600 and 900 K it is still rising at one of those limits. At 300 K its coefficient is under 100 μV/K in size, so the carriers' own conduction of heat would leave a poor thermoelectric.", "The remaining notes are on the crystal's structure and ground state.", "The crystal's relaxation moved far from the starting structure.", "Another structure of this formula, one from Alexandria in space group P2_1/c, lies 20 meV per atom below the crystal."]}, "run_times": {"this_property": ["r²SCAN+SOC single point with band energies, 4 runs (5 atoms, 200 k-points): from 9 s (bands at 78 k-points) to 19 s (bands at 72 k-points) on 16 vCPUs (AMD EPYC), summing to 55 s.", "r²SCAN+SOC single point with band energies, 2 runs (5 atoms, 200 k-points): 14 s (bands at 12 k-points) and 15 s (bands at 9 k-points) on 4 vCPUs (AMD EPYC).", "Gaussian-process model of a hybrid's correction to the bands, 3 runs: 1 to 2 s each on 4 vCPUs (AMD EPYC), summing to 5 s.", "HSE06+SOC single point with band energies, 2 runs (5 atoms, 54 k-points, light settings): 90 s (bands at 27 k-points) and 91 s (bands at 20 k-points) on 16 vCPUs.", "BoltzTraP2, band interpolation and Boltzmann transport (5 atoms, 8 bands, 340 irreducible k-points): 9 s on 4 vCPUs (AMD EPYC).", "BoltzTraP2, band interpolation and search for valleys (5 atoms, 8 bands, 340 irreducible k-points): 5 s on 4 vCPUs (AMD EPYC).", "Together these used 66 vCPU-minutes."]}}